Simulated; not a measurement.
{"formula": "Hf2Te3Se", "space_group": "P-3m1", "property": "band gap", "method": {"name": "HSE06, without phonons or spin–orbit coupling, but for the values that name the coupling", "program": "dft", "known_error": "In our tests on 27 semiconductors to which it gave under 1 eV, HSE06 missed the measured gap by 0.2 eV on average."}, "notes": ["The change that spin–orbit coupling makes to the gap is from HSE06 made self-consistent with it.", "In our tests on 16 gaps under 4 eV, HSE06 with the coupling was 0.2 eV narrower than measured on average, and it can be 1 eV narrower in an ionic crystal."], "caution": "Some of these results are doubtful; see the notes after them.", "structure": {"cell": {"a": 7.824, "c": 6.712}, "sites": [["Hf", "1a", 0, 0, 0], ["Hf", "3e", 0.5, 0, 0], ["Te", "6i", 0.1666, 0.8334, 0.2654], ["Se", "2d", "1/3", "2/3", 0.7825]], "relaxed_in": "r²SCAN+rVV10", "starting_structure": "a calculated one from the Alexandria database"}, "values": {"band_gap_eV": 0.06, "gap_type": "indirect", "valence_top_at": "Γ", "conduction_bottom_at": "A", "least_direct_gap_eV": 0.2, "least_direct_gap_at": "A", "band_gap_with_spin_orbit_eV": 0.0}, "ground_state": {"method": "r²SCAN+rVV10", "program": "dft", "energy_above_hull_meV_per_atom": 11, "band_gap_eV": 0.0, "band_gap_with_spin_orbit_eV": 0.0, "magnetic_order": "none"}, "notes_on_the_results": {"notes": ["With the coupling, any gap is under 0.05 eV.", "The remaining notes are on the crystal's structure and ground state.", "The ground state's bands, in r²SCAN+rVV10, touch or overlap only slightly, and that functional can close a real gap.", "Spin–orbit coupling takes the ground state's density of states at the Fermi level from 0.07 to 0.11 per eV per atom."]}, "run_times": {"this_property": ["HSE06 single point with band energies, 7 runs (12 atoms): from 36 s (18 k-points, bands at 2 k-points) to 1.9 min (48 k-points, bands at 2 k-points) on 16 vCPUs (Intel Xeon), summing to 7.0 min.", "HSE06+SOC single point with band energies (12 atoms, 3×3×3 k-mesh, bands at 1 k-point): 6.5 min on 16 vCPUs (Intel Xeon).", "Together these used 3.6 vCPU-hours."]}}